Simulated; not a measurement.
{"formula": "Cu2Zn5Ga12", "space_group": "C2/m", "property": "relaxed structure and formation energy", "method": {"name": "r²SCAN", "program": "dft", "known_error": "On alloys and other crystals with few anions or none in our tests, it missed measured formation enthalpies by 0.05 eV per atom and volumes by 1.5% on average. Its competing phases and elements may have used any of our builds. Put on one zero, their energies agreed within 0.13 meV per atom in nine of ten, but about one magnetic run in fifty ended in another state."}, "notes": ["DFT took every step of the relaxation. No distortion of lower symmetry was looked for, except any that an order of spins or orbitals brings, so the crystal may be unstable against one.", "The hull is built from a list of measured and predicted phases of these elements, in the same method. Most of those were relaxed by a learned potential and then loosely by DFT, which in a few left the potential's cell as it was.", "In our tests the cohesive energies of 22 transition metals missed by 0.4 eV per atom on average, and a compound carries its elements' errors in proportion.", "The states at the Fermi level are averaged over about 0.1 eV.", "A label such as Zn1 counts that element's sites, in the structure's order.", "The formation energy is relative to fcc Cu, hcp Zn and α-Ga.", "Our list of phases has no other structure of this formula, so none was compared."], "caution": "Some of these results are doubtful; see the notes after them.", "values": {"formation_energy_eV_per_atom": 0.077, "energy_above_hull_meV_per_atom": 115, "cohesive_energy_eV_per_atom": 2.51, "band_gap_eV": 0.0, "states_at_fermi_level_per_eV_per_atom": 0.27, "unenhanced_sommerfeld_coefficient_mJ_per_K2_per_mol_of_atoms": 0.64, "density_g_per_cm3": 6.57, "volume_Å3_per_atom": 17.17, "magnetic_order": "none", "dimensions_of_bonding": 3, "is_polar": false, "nearest_neighbours_Å": {"Ga–Ga": 2.5, "Zn–Ga": 2.5, "Cu–Ga": 2.54}, "neighbours": {"Cu": "8 Ga at 2.54 to 2.71 Å and 2 Zn at 2.65 Å", "Zn1": "6 Ga at 2.50 Å and 2 Zn at 2.63 Å", "Zn2": "8 Ga (2 at 2.50 to 2.67 and 6 at 3.02 to 3.12 Å) and 1 Zn at 2.63 Å", "Zn3": "8 Ga at 2.63 to 2.86 Å and 2 Cu at 2.65 Å", "Ga1": "2 Zn at 2.50 and 2.67 Å, 2 Cu at 2.54 Å and 5 Ga (2 at 2.61, 1 at 2.65 and 2 at 2.98 Å)", "Ga2": "3 Zn (1 at 2.50, 1 at 2.75 and 1 at 2.86 Å), 4 Ga (2 at 2.64 and 2 at 2.93 Å) and 2 Cu at 2.68 Å", "Ga3": "4 Ga at 2.50 to 2.98 Å, 3 Zn (1 at 2.50, 1 at 2.71 and 1 at 3.12 Å) and 1 Cu at 2.71 Å", "Ga4": "4 Ga at 2.50 to 2.93 Å, 1 Cu at 2.56 Å and 4 Zn (1 at 2.63, 1 at 2.73 and 2 at 3.02 Å)"}, "shortest_distances_of_other_pairs_Å": {"Cu–Cu": 3.56}, "lowest_mixture_of_other_formulas": [{"formula": "Ga", "share_of_atoms": 0.632}, {"formula": "Cu17Zn35", "space_group": "P1", "share_of_atoms": 0.293, "formation_energy_eV_per_atom": -0.115, "structure_is_from": "the Materials Project"}, {"formula": "CuZn7", "space_group": "P-6m2", "share_of_atoms": 0.075, "formation_energy_eV_per_atom": -0.048, "structure_is_from": "Alexandria"}], "energy_above_that_mixture_meV_per_atom": 115}, "structure": {"cell": {"a": 12.019, "b": 7.885, "c": 7.119, "beta": 104.73}, "sites": [["Cu", "4g", 0, 0.2741, 0], ["Zn", "2c", 0, 0, 0.5], ["Zn", "4i", 0.2214, 0, 0.5181], ["Zn", "4i", 0.3449, 0, 0.0432], ["Ga", "4i", -0.0573, 0, 0.8141], ["Ga", "4i", 0.4255, 0, 0.7146], ["Ga", "8j", 0.0758, 0.2689, 0.6728], ["Ga", "8j", 0.2122, 0.2287, 0.1747]], "relaxed_in": "r²SCAN", "before_relaxation": {"source": "a calculated one from the Alexandria database", "space_group": "C2/m", "cell": {"a": 12.864, "b": 7.13, "c": 7.908, "beta": 108.17}, "sites": [["Cu", "4g", 0, 0.3112, 0], ["Zn", "2c", 0, 0, 0.5], ["Zn", "4i", 0.206, 0, 0.4802], ["Zn", "4i", 0.3519, 0, 0.0824], ["Ga", "4i", 0.0062, 0, 0.828], ["Ga", "4i", 0.4134, 0, 0.7166], ["Ga", "8j", 0.1126, 0.3048, 0.6043], ["Ga", "8j", 0.1908, 0.1957, 0.1448]]}}, "notes_on_the_results": {"notes": ["The crystal's relaxation moved far from the starting structure.", "Started from a learned potential's guess instead, DFT relaxes the crystal into another form, which isn't clearly lower.", "No lower state came from starting with parallel spins.", "Its electrons could fill whole bands, but these overlap the next by at least 1.56 eV."]}, "run_times": {"relaxation_and_ground_state": ["The learned potential PET-MAD, first guess at the structure, which DFT may not use (19 atoms): 10 s on 4 vCPUs (AMD EPYC).", "r²SCAN single point, 2 runs (19 atoms, 30 k-points, spin-polarised): 38 to 42 s each on 4 vCPUs (Intel Xeon).", "r²SCAN single point, 8 runs (19 atoms): from 14 s (5×5×5 k-mesh, light settings) to 44 s (294 k-points) on 16 vCPUs (Intel Xeon), summing to 3.6 min.", "r²SCAN relaxation, 5 runs (19 atoms): from 20 s (48 k-points, 2 steps) to 89 s (324 k-points, 7 steps) on 16 vCPUs (Intel Xeon), summing to 5.5 min.", "r²SCAN single point with band energies (19 atoms, 144 k-points, bands at 207 k-points): 79 s on 16 vCPUs (Intel Xeon).", "Together these used 2.9 vCPU-hours."]}}